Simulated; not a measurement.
{"formula": "Sm3CuGeS7", "space_group": "P6_3", "property": "orbital make-up of the electronic states", "method": {"name": "r²SCAN, with Löwdin's projections of the states", "program": "our DFT code", "known_error": "In our tests on 61 crystals, our DFT code and VASP agreed within 0.05 eV on a centre and 1 point on a share nine times in ten, but another choice of orbitals often changes a share by 10 to 60% of itself, and typically moves a centre by 0.1 eV, or by 0.3 for an early metal's d and 0.7 for a metal's p."}, "notes": ["Our DFT code projects the states on free atoms' orbitals, made orthogonal by Löwdin's method, and our own script averages over energy, so counts and shares are approximate.", "A shell's centre is the mean energy of the middle 80% of its filled states, over all its element's atoms, and its marks are the means around their 10% and 90% points. Its count includes its share of the bonds, so a formally empty shell has one too.", "Energies are from the valence-band top, and states are counted down to −12 eV, or −17 for Sm 5d, Ge 4s, Ge 4p and S 3p. A shell may have gaps between its marks, so its centre is a mean and needn't be a level. Weight in a distant band can pull a mark far out, and the centre too.", "The shares of the highest filled and the lowest empty state are means over any states that are degenerate with them. Those within 0.3 eV can differ, since a flatter band nearby can outweigh that state.", "The rest of the states lies in shells that aren't named, such as most elements' outer s, or in no orbital, as between the atoms. Most metals' empty p shells aren't projected on, so their neighbours' counts and shares take in part of that weight.", "The d shell of Sm is wide enough to take in part of the neighbours' states, so its weight in the filled states can be too high.", "The remaining notes are on the crystal's structure and ground state.", "Sm is calculated as trivalent, with its 4f electrons held in the core, so their moment and levels are left out. Its PAW file is pslibrary's, regenerated with an added f projector that was set by agreement with VASP.", "Sm's empty 4f level may really lie below the conduction band, and narrow the gap.", "r²SCAN puts Cu's and Ag's filled d levels too high, so such a compound's gap is typically 0.6 to 1.1 eV too narrow, and can close."], "values": {"filled_shells": {"Sm 5d": {"electrons_per_atom": 1.8, "centre_eV": null, "lower_mark_eV": null, "upper_mark_eV": -1.0}, "Cu 3d": {"electrons_per_atom": 9.7, "centre_eV": -1.71, "lower_mark_eV": -3.4, "upper_mark_eV": -0.4}, "Ge 4s": {"electrons_per_atom": 1.2, "centre_eV": -10.37, "lower_mark_eV": -14.4, "upper_mark_eV": -6.6}, "Ge 4p": {"electrons_per_atom": 2.2, "centre_eV": null, "lower_mark_eV": null, "upper_mark_eV": -2.8}, "S 3p": {"electrons_per_atom": 4.7, "centre_eV": -2.65, "lower_mark_eV": -4.7, "upper_mark_eV": -0.9}}, "shares_within_0.3_eV_of_the_valence_band_top_percent": {"S 3p": 58, "Cu 3d": 32, "Sm 5d": 7, "the rest": 3}, "shares_within_0.3_eV_of_the_conduction_band_bottom_percent": {"Sm 5d": 71, "S 3p": 10, "Ge 4s": 4, "Ge 4p": 2, "the rest": 12}, "shares_of_the_highest_filled_state_percent": {"S 3p": 65, "Cu 3d": 28, "Sm 5d": 4, "the rest": 2}, "shares_of_the_lowest_empty_state_percent": {"Sm 5d": 81, "S 3p": 4, "Ge 4p": 3, "the rest": 12}}, "structure": {"cell": {"a": 10.057, "c": 5.826}, "sites": [["Sm", "6c", 0.1294, 0.3569, 0], ["Cu", "2a", 0, 0, 0.0389], ["Ge", "2b", "1/3", "2/3", 0.4167], ["S", "2b", "1/3", "2/3", 0.7912], ["S", "6c", 0.0933, 0.2539, 0.5257], ["S", "6c", 0.1026, 0.582, 0.2616]], "relaxed_in": "r²SCAN", "starting_structure": "a calculated one from the Materials Project"}, "ground_state": {"method": "r²SCAN", "program": "our DFT code", "energy_above_hull_meV_per_atom": 0, "magnetic_order_without_4f_moments": "none"}, "notes_on_the_results": {"notes": ["Part of Sm 5d lies far down, among the s bands, which pull its lower mark down to −11.6 eV, and can pull its centre too, which comes out at −3.60 eV, so neither is given as a value.", "Part of Ge 4p lies far down, among the s bands, which pull its lower mark down to −12.8 eV, and can pull its centre too, which comes out at −6.81 eV, so neither is given as a value."]}, "run_times": {"this_property": ["Our DFT code, r²SCAN single point with density of states (24 atoms, 45 k-points, 490-point k-mesh for the density of states): 77 s on 16 vCPUs (AMD EPYC)."]}}